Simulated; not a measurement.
{"film": "amorphous InGaZnO₄", "defect": "an oxygen vacancy", "method": "Plane-wave PAW DFT in VASP 6.6.1, with the potentials In_d, Ga_d_GW, Zn, O and H, at 450 eV, in a periodic amorphous cell of about 72 metal atoms, made self-consistent at the one k-point (¼, ¼, ¼). Each run begins with a rough one in PBEsol, which in a charged cell gives a BRMIX warning, as it starts from neutral atoms. Every run is a single point at a structure that r²SCAN relaxed in our DFT code, in a cell that a learned potential had quenched. A defect's structure is a minimum from a search about one site. It needn't be the lowest there, nor its charge the stable one. The cell has one defect for about 100 O, and a uniform background cancels any charge. Its O are matched to the perfect film's by the least movement, which also names any vacant site, and a distance from the defect is from the nearest of that site and its H. r²SCAN and LAK are meta-GGAs, and HSE06 is a screened hybrid. A quadrupole coupling, as NMR sees it, is C_Q = eQV_zz/h, where V_zz is the largest principal value in size of the electric field gradient at the nucleus, with the atoms at rest and no spin. η is that tensor's asymmetry, from 0 to 1, and near 1 the sign of C_Q means little. Q is 2.85783 for ²H, −25.58 for ¹⁷O, 772 for ¹¹⁵In, 107 for ⁷¹Ga and 122 for ⁶⁷Zn, in mb (Pyykkö, Mol. Phys. 116, 1328, 2018), the last good to 8%. The cores are frozen, so their polarisation is left out. The atoms described are any H, any hydroxyl's O, the nearest metal to any H on metal and, where electrons are trapped, the nearby metal or pair of metals whose spheres gain most s electrons in r²SCAN. Beside an H, those must also match the metals that hold the electrons in our DFT code. If that leaves no O or no metal, the most changed one is added, which is that within 4 Å whose 1s level the defect moves most, up or down. In, Ga and Zn count as bonded to O within 2.65, 2.35 and 2.5 Å, and to H within 2.45, 2.2 and 2.25, and H to O within 1.3.", "film's_making": "The film is modelled by 8 cubic, periodic and stoichiometric cells of 168 atoms, with no surface and no hydrogen of their own. A learned potential cooled each from a melt, at 10 K/ps from 1,900 to 700 K, at no pressure. r²SCAN relaxed the cells to zero pressure, though a cube keeps a shear stress of about 1 GPa, and aged them: it put a vacancy (neutral, and +2) or a proton at each O, or a hydride beside each metal atom, relaxed, undid that and relaxed again, and kept any form that was over 0.04 eV lower with no O–O or metal–metal bond. A wider search can still find lower ones. A sputtered or ALD film isn't made so, and its structure may differ.", "known_errors": "Against PySCF's r²SCAN with all electrons in 11 small molecules, the gradients at In, Ga and Zn were on average 10 to 12% too small with the usual potentials, and 2 to 4% with semicore ones, which free the next s and p shells. With either they were about 4% too small at O, and 3% too large at H. In four cells of amorphous InGaZnO₄, semicore potentials raised In's by 10%, Ga's by 9% and Zn's by 4%. No value here is corrected for that. In five defects' cells with the usual potentials, a cutoff of 600 eV or four k-points moved an element's in r²SCAN by under 1% on average. No larger cell was tried, and no second code has repeated a film.", "lab_check": "Against seven measured couplings of Zn, Ga and O in crystalline oxides and hydroxides, r²SCAN's median miss was 20%, which misses our bar of 15%, LAK's 20% and HSE06's 18%. r²SCAN's were 20 to 26% too small at three Ga, 43% at the one Zn, and up to 17% too large at three O. With semicore potentials, which we tried afterwards, its median miss was 18%. We found none at In or H, or in a film.", "series": "Quadrupole couplings: oxygen vacancies in amorphous InGaZnO₄", "cell": {"name": "cell 4, site 102", "atoms_with_no_defect": "In24 Ga24 Zn24 O96", "side_Å": 12.96, "film's_density_g/cm³": 5.84}, "charge": "+2", "metals_about_the_vacant_site_in_the_perfect_film": "Ga2Zn", "atoms_within_4_Å_of_the_defect_or_described_below,_by_their_numbers_in_this_cell,_xyz_in_Å": "the vacant site: 0.00 0.00 0.00; O 76: 0.00 -1.49 -0.88; Zn 55: 0.93 -1.30 0.82; Ga 24: -1.71 -0.84 -1.04; O 123: -1.69 0.99 -1.08; Ga 30: -1.34 1.77 0.55; O 85: -1.32 0.65 2.05; O 141: 2.08 -0.03 1.74; O 134: 0.18 2.73 0.69; Zn 65: 1.42 1.81 1.79; O 99: -2.60 -1.22 0.58; O 106: 0.14 -2.70 2.04; Zn 59: -1.57 -2.78 1.18; O 114: 2.62 -2.33 0.55; Ga 32: -2.97 -0.24 2.40; Zn 52: -1.83 2.08 -2.66; In 0: 0.14 -3.48 -1.71; Zn 48: 3.76 -0.72 0.78; O 89: -2.60 -1.57 -2.48", "nuclei": [{"nucleus": "¹⁷O of atom 89", "is": "the most changed O within 4 Å", "neighbours_(and_how_many_O_each_metal_has)": "Ga at 1.85 Å (4 O), Zn at 1.89 Å (3 O), Zn at 1.98 Å (4 O)", "from_the_defect_Å": 3.93, "in_the_perfect_film": "Zn at 1.89 Å (4 O), Zn at 1.91 Å (4 O), In at 2.11 Å (6 O)", "moved_from_there_Å": 0.99, "in_the_perfect_film_in_r²SCAN": {"C_Q_MHz": 4.8, "η": 0.32}, "C_Q_MHz": {"r²SCAN": 5.23, "LAK": 4.89, "HSE06": 5.39}, "η": {"r²SCAN": 0.24, "LAK": 0.25, "HSE06": 0.26}}, {"nucleus": "⁶⁷Zn of atom 59", "is": "the most changed metal within 4 Å", "neighbours": "O at 1.92, 1.94, 1.96 and 2.15 Å; nearest metal In at 2.88 Å", "from_the_defect_Å": 3.4, "in_the_perfect_film": "O at 1.87, 1.90 and 1.91 Å; nearest metal Zn at 2.94 Å", "moved_from_there_Å": 0.29, "in_the_perfect_film_in_r²SCAN": {"C_Q_MHz": 53.4, "η": 0.22}, "C_Q_MHz": {"r²SCAN": 26.8, "LAK": 27.3, "HSE06": 27.2}, "η": {"r²SCAN": 0.32, "LAK": 0.32, "HSE06": 0.35}}], "other_atoms_within_4_Å": {"columns": "the atom (and its neighbours), its distance from the defect in Å, C_Q in MHz in the perfect film in r²SCAN, the same here in r²SCAN, LAK and HSE06, and η here in r²SCAN", "rows": ["O 76 (InGaZn, was InGaZn2) 1.74 -2.79 4.69 4.37 4.82 0.07", "Zn 55 (4 O) 1.80 22.3 -16.9 -17.1 -17.7 0.69", "Ga 24 (4 O) 2.17 15.5 8.2 8.1 8.5 0.48", "O 123 (Ga2Zn, was Ga2Zn2) 2.24 2.30 5.30 4.87 5.49 0.15", "Ga 30 (4 O, was 5 O) 2.28 15.3 -12.3 -12.2 -12.7 0.71", "O 85 (Ga2Zn) 2.53 4.90 4.47 4.24 4.62 0.65", "O 141 (GaZn3) 2.71 1.29 -1.41 -1.46 -1.43 0.78", "O 134 (InGaZn) 2.82 4.71 4.25 3.92 4.42 0.24", "Zn 65 (4 O) 2.91 -22.8 -20.2 -20.4 -21.1 0.45", "O 99 (Ga2Zn2, was GaZn2) 2.93 4.12 -2.65 -2.59 -2.76 0.86", "O 106 (InZn3) 3.38 -2.34 -2.47 -2.34 -2.58 0.84", "O 114 (InZn3) 3.54 3.17 3.27 3.05 3.43 0.61", "Ga 32 (5 O, was 4 O) 3.83 15.7 16.7 16.9 17.4 0.91", "Zn 52 (4 O) 3.84 19.1 24.3 24.6 24.6 0.73", "In 0 (5 O) 3.88 387 -153 -153 -161 0.85", "Zn 48 (4 O) 3.91 18.5 21.0 21.4 21.4 0.19"]}, "run_times": ["r²SCAN ground state, with core levels and field gradients, in VASP, 2 runs (167 to 168 atoms): 531 to 1,881 s each on 16 vCPUs (Intel Xeon).", "LAK ground state, with core levels and field gradients, in VASP (167 atoms): 1,202 s on 16 vCPUs (AMD EPYC).", "HSE06 ground state, with core levels and field gradients, in VASP (167 atoms): 3,289 s on 16 vCPUs (Intel Xeon)."]}